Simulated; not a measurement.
{"formula": "PuSnBr6", "space_group": "C2/m", "property": "relaxed structure and formation energy", "method": {"name": "r²SCAN+rVV10", "program": "dft", "known_error": "On compounds of Pa to Cm in our tests, with or without rVV10, it missed over 50 measured formation enthalpies by 0.07 to 0.08 eV per atom and 147 volumes by 2.2% on average."}, "notes": ["A learned potential took the relaxation's first steps, and DFT finished it. No distortion of lower symmetry was looked for, except any that an order of spins or orbitals brings, so the crystal may be unstable against one.", "The values with spin–orbit coupling rest on a further run, with no atom moved and the spins started along c. All the others leave it out. With Pa to Cm we haven't tested the coupling's effect on the formation energy against measurement, and it can differ much between functionals and between programs.", "The hull is built from a list of measured and predicted phases of these elements, in the same method. Most of those were relaxed by a learned potential and then loosely by DFT, which in a few left the potential's cell as it was.", "In our tests the cohesive energies of Th to Cm missed by up to 1 eV per atom.", "The density takes Pu's mass number as 244.", "A label such as Br1 counts that element's sites, in the structure's order.", "Our list of phases has no other structure of this formula, so none was compared.", "A partly filled 5f shell has several states in r²SCAN, and a calculation can end in one that is up to 0.1 eV per atom above the lowest, with another gap and another ranking of the magnetic orders.", "The moments on plutonium are the spins alone, without the orbital moment, which opposes the spin and is usually as large or larger. The real moments on plutonium, and their order, may be quite different, or they may vanish. With five 5f electrons plutonium's real moment is about 1 μB at most, and with six it is zero, so a larger spin here doesn't mean a larger real moment.", "Plutonium has no stable isotope, so this crystal is radioactive.", "Its gap is called direct or indirect in the zone of the magnetic cell, which is 4 times as large as the crystal's primitive cell and folds its bands. r²SCAN puts the filled 5f levels of plutonium too high and the empty ones too low, so the real gap may be much wider than r²SCAN's, as it was by 1.5 to 2 eV in our tests of three dioxides.", "Its band edges weren't searched for again with spin–orbit coupling, so its gap with that may be too wide. Its two gaps alone don't show whether spin–orbit coupling has inverted the bands.", "r²SCAN+rVV10 can choose the wrong magnetic order, or give one to a crystal that really has none."], "caution": "Some of these results are doubtful; see the notes after them.", "structure": {"cell": {"a": 7.084, "b": 11.505, "c": 7.036, "beta": 106.21}, "sites": [["Pu", "2a", 0, 0, 0], ["Sn", "2d", 0, 0.5, 0.5], ["Br", "4i", 0.2563, 0, 0.7689], ["Br", "8j", 0.2329, 0.165, 0.2475]], "relaxed_in": "r²SCAN+rVV10", "before_relaxation": {"source": "a calculated one from the Alexandria database", "space_group": "C2/m", "cell": {"a": 7.167, "b": 12.799, "c": 7.153, "beta": 106.27}, "sites": [["Pu", "2a", 0, 0, 0], ["Sn", "2d", 0, 0.5, 0.5], ["Br", "4i", 0.2464, 0, 0.7635], ["Br", "8j", 0.2341, 0.149, 0.2397]]}}, "values": {"formation_energy_eV_per_atom": -1.275, "energy_above_hull_meV_per_atom": 82, "cohesive_energy_eV_per_atom": 3.28, "band_gap_eV": 0.11, "gap_is_direct": false, "least_direct_gap_eV": 0.18, "density_g_per_cm3": 5.08, "volume_Å3_per_atom": 34.42, "magnetic_order": "antiferromagnetic", "kind_of_order_is_decided_in_this_method": false, "net_moment_μB_per_formula_unit": 0.0, "formation_energy_with_spin_orbit_eV_per_atom": -1.281, "band_gap_with_spin_orbit_eV": 0.23, "dimensions_of_bonding": 2, "is_polar": false, "nearest_neighbours_Å": {"Pu–Br": 2.76, "Sn–Br": 2.9}, "neighbours": {"Pu": "6 Br (2 at 2.76 and 4 at 2.78 Å) [PuBr₆ octahedron, angles 86 to 94°]", "Sn": "6 Br (2 at 2.90 and 4 at 2.91 Å) [SnBr₆ octahedron, angles 81 to 99°]", "Br1": "1 Pu at 2.76 Å and 1 Sn at 2.90 Å", "Br2": "1 Pu at 2.78 Å and 1 Sn at 2.91 Å"}, "lowest_mixture_of_other_formulas": [{"formula": "PuBr3", "space_group": "C2/m", "share_of_atoms": 0.5, "formation_energy_eV_per_atom": -1.936, "structure_is_from": "the Materials Project"}, {"formula": "SnBr4", "space_group": "P2_1/c", "share_of_atoms": 0.312, "formation_energy_eV_per_atom": -0.744, "structure_is_from": "the Materials Project"}, {"formula": "SnBr2", "space_group": "Pnma", "share_of_atoms": 0.188, "formation_energy_eV_per_atom": -0.832, "structure_is_from": "the Materials Project"}], "energy_above_that_mixture_meV_per_atom": 82}, "notes_on_the_results": {"notes": ["The lowest orders lie so close that the rougher and the final runs rank them differently, so the kind of order isn't decided.", "Through its 6 Br, Pu shares edges with 2 Sn, and corners with 2 Sn. Through its 6 Br, Sn shares edges with 2 Pu, and corners with 2 Pu.", "The strongest bonds, judged by their lengths, form layers, and the shortest contact between those is Br–Br at 3.86 Å.", "The formation energy is relative to distorted δ-Pu (not its usual form, antiferromagnetic in r²SCAN+rVV10, unlike the real metal), grey Sn and solid Br₂."]}, "run_times": {"relaxation_and_ground_state": ["The learned potential PET-OMat, first guess at the structure, which DFT may not use (8 atoms): 7 s on 4 vCPUs (AMD EPYC).", "r²SCAN+rVV10 single point, 3 runs (8 atoms, spin-polarised): from 70 s (64 k-points, light settings) to 2.9 min (30 k-points) on 4 vCPUs (Intel Xeon), summing to 5.4 min.", "r²SCAN+rVV10 single point, 11 runs (spin-polarised, light settings): from 21 s (8 atoms, 84 k-points) to 1.9 min (32 atoms, 21 k-points) on 16 vCPUs (Intel Xeon), summing to 11 min.", "r²SCAN+rVV10 relaxation, 7 runs (spin-polarised): from 2.4 min (8 atoms, 160 k-points, 5 steps) to 26 min (32 atoms, 120 k-points, 2 steps) on 16 vCPUs (Intel Xeon), summing to 75 min.", "r²SCAN+rVV10 relaxation (16 atoms, 32 k-points, spin-polarised, 9 steps): 10 min on 32 vCPUs (Intel Xeon).", "r²SCAN+rVV10 relaxation, with its SCF unconverged (16 atoms, 32 k-points, spin-polarised): 3.1 min on 16 vCPUs (Intel Xeon).", "r²SCAN+rVV10 single point with band energies, 3 runs (32 atoms, spin-polarised): from 4.8 min (15 k-points, bands at 12 k-points) to 19 min (120 k-points, bands at 54 k-points) on 16 vCPUs, summing to 33 min.", "r²SCAN+rVV10+SOC single point with band energies (32 atoms, 15 k-points, bands at 12 k-points): 23 min on 16 vCPUs (Intel Xeon).", "Together these used 44 vCPU-hours."]}}